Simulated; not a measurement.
{"material": "monolayer SnS on Mo(110)", "family": "contacts to monolayer semiconductors", "design": {"channel": "SnS", "contact": "Mo", "face": null}, "system": "monolayer SnS on Mo(110)", "channel": "SnS", "contact": "Mo", "contact_structure": "bcc", "contact_face": "(110)", "method": "One unstrained sheet on a slab of the contact, relaxed in r²SCAN+rVV10 by our DFT code, with 0.1 eV of Gaussian smearing, from a structure that the learned potential PET-MAD had chosen and relaxed. The Fermi level and the electrostatic potential are from r²SCAN+rVV10 single points in our DFT code. The work of separation is from r²SCAN+rVV10 single points on the whole and its two parts, in our DFT code. The free sheet's HSE06 band edges, from our DFT code, with corrections for spin–orbit coupling and the k-mesh from r²SCAN+rVV10 in VASP 6.6.1 (our patched build), are placed by the electrostatic potential at the sheet's innermost atoms. The values are the cells' weighted mean.", "check_against_measurements": {"summary": "Against published spectra of 18 monolayers on clean conductors (such as those of Bruix et al.), hole barriers were 0.20 eV off (root mean square, and 0.64 at worst), and the change from one channel to another 0.13 eV off, while three monolayer transistors' electron barriers (Xing et al. and Liu et al.) were 0.16 to 0.63 eV under the calculated ones. The change from one contact to another is much less sure: in those spectra it was 0.23 eV off, no better than predicting no change (0.20), and in devices, mostly of thicker flakes that were calculated as one sheet, it was 0.34 eV off against 0.42, a gain that rests on one laboratory's series, with only 5 of 14 large calculated changes measured at half their size or more. One more measured contact gave no result, as its relaxation didn't settle. A later comparison, with one spectrum each of MoSSe, WSSe, PtTe₂, phosphorene, arsenene and PbI₂ (such as that of Sakano et al.), was worse: their hole barriers were 0.38 eV off (0.73 for phosphorene), and a change of channel 0.41 eV, against 0.73 for predicting none. Beyond those, only the dichalcogenides of Mo and W, PtSe₂, InSe and GaSe were compared. The other properties, the metallic compounds and most of the other contacts weren't.", "properties": {"electron barrier": {"bar": "missed, with an error of 0.23 eV in a change of contact in spectra, against 0.20 for predicting no change, though it met the bar in devices and, over all the spectra, for a change of channel", "least_change_taken_as_resolved": "0.45 eV"}, "hole barrier": {"bar": "missed, with an error of 0.23 eV in a change of contact in spectra, against 0.20 for predicting no change, though it met the bar in devices and, over all the spectra, for a change of channel", "least_change_taken_as_resolved": "0.45 eV"}}, "failed": {"a barrier's change between two contacts, against spectra": "an error in a change of 0.23 eV, against a bar of 0.40 and 0.20 for predicting no change, though it beat that against devices"}}, "limits": "This is an ideal, clean and static contact to an undoped sheet, unlike a metal that is evaporated straight onto one. The free sheet's edges are moved rigidly, which leaves out the contact's screening of the gap and the mixing of their states. Barriers read from transistors can be far lower. Only pure Fe, Co and Ni have spin, and no charge density wave is looked for, though a contact's free top layer can relax into one. The sheet can shift one thin slab's work function by up to about 0.3 eV.", "caution": "Some of these results are doubtful; see the notes after them.", "definitions": "The electron barrier is the sheet's conduction edge less the Fermi level, and the hole barrier the Fermi level less its valence edge. The spacing is between the two facing planes of atoms. Each element of the sheet's lower face counts as a plane of its own, and the spacing is to the mean height of whichever lies lower. The work of separation parts the two without letting either relax.", "free_sheet": {"structure": "puckered", "lattice_A": [3.959, 4.351], "ionisation_energy_eV": 5.134, "electron_affinity_eV": 2.996}, "values": {"electron_barrier_eV": 0.701, "hole_barrier_eV": 1.437, "work_function_of_slab_underside_eV": 4.746, "vacuum_level_change_on_adding_sheet_eV": -0.392, "rigid_work_of_separation_J_per_m2": 4.405, "spacing_between_outer_planes_A": 1.816}, "cells": [{"contact_thickness": "4 planes", "contact_strains": [0.0076, -0.0214], "area_A2": 68.9, "weight": 0.5, "values": {"electron_barrier_eV": 0.71, "hole_barrier_eV": 1.428, "work_function_of_slab_underside_eV": 4.734, "vacuum_level_change_on_adding_sheet_eV": -0.366, "rigid_work_of_separation_J_per_m2": 4.441, "spacing_between_outer_planes_A": 1.813}, "largest_force_eV_per_A": 0.033, "structure_from_learned_potential": {"cell_A": [[0.0, 4.351, 0.0], [-15.837, 0.0, 0.0], [0.0, 0.0, 26.39]], "symbols": ["Sn", "Sn", "S", "S", "Sn", "Sn", "S", "S", "Sn", "Sn", "S", "S", "Sn", "Sn", "S", "S", "Mo", "Mo", "Mo", "Mo", "Mo", "Mo", "Mo", "Mo", "Mo", "Mo", "Mo", "Mo", "Mo", "Mo", "Mo", "Mo", "Mo", "Mo", "Mo", "Mo", "Mo", "Mo", "Mo", "Mo", "Mo", "Mo", "Mo", "Mo", "Mo", "Mo", "Mo", "Mo", "Mo", "Mo", "Mo", "Mo", "Mo", "Mo", "Mo", "Mo"], "positions_A": [[-15.52, 3.004, 16.168], [-12.658, 6.183, 18.158], [-14.649, 4.565, 18.251], [-12.666, 5.866, 15.441], [-9.809, 3.001, 16.172], [-8.847, 6.389, 18.918], [-10.657, 4.579, 18.265], [-7.999, 5.073, 15.432], [-6.399, 3.08, 16.781], [-4.721, 6.396, 19.39], [-6.708, 4.793, 18.846], [-4.754, 5.09, 15.492], [-3.102, 3.072, 16.751], [-0.631, 6.372, 18.906], [-2.756, 4.774, 18.831], [-1.502, 5.067, 15.424], [-0.0, -0.033, 13.656], [-1.582, 2.179, 13.549], [-3.184, -0.116, 13.766], [-4.752, 2.17, 13.578], [-6.329, -0.113, 13.766], [-7.918, 2.181, 13.552], [-9.501, -0.032, 13.658], [-11.069, 2.207, 13.707], [-12.667, -0.019, 13.61], [-14.263, 2.208, 13.708], [-14.254, 0.0, 11.424], [0.0, 2.175, 11.424], [-1.584, 0.0, 11.424], [-3.168, 2.175, 11.424], [-4.751, 0.0, 11.424], [-6.335, 2.175, 11.424], [-7.919, 0.0, 11.424], [-9.502, 2.175, 11.424], [-11.086, 0.0, 11.424], [-12.67, 2.175, 11.424], [-12.67, 0.0, 9.166], [-14.254, 2.175, 9.166], [0.0, 0.0, 9.166], [-1.584, 2.175, 9.166], [-3.168, 0.0, 9.166], [-4.751, 2.175, 9.166], [-6.335, 0.0, 9.166], [-7.919, 2.175, 9.166], [-9.502, 0.0, 9.166], [-11.086, 2.175, 9.166], [-11.086, 0.0, 7.0], [-12.67, 2.175, 7.0], [-14.254, 0.0, 7.0], [0.0, 2.175, 7.0], [-1.584, 0.0, 7.0], [-3.168, 2.175, 7.0], [-4.751, 0.0, 7.0], [-6.335, 2.175, 7.0], [-7.919, 0.0, 7.0], [-9.502, 2.175, 7.0]]}, "structure_after_dft": {"cell_A": [[0.0, 4.351, 0.0], [-15.837, 0.0, 0.0], [0.0, 0.0, 26.39]], "symbols": ["Sn", "Sn", "S", "S", "Sn", "Sn", "S", "S", "Sn", "Sn", "S", "S", "Sn", "Sn", "S", "S", "Mo", "Mo", "Mo", "Mo", "Mo", "Mo", "Mo", "Mo", "Mo", "Mo", "Mo", "Mo", "Mo", "Mo", "Mo", "Mo", "Mo", "Mo", "Mo", "Mo", "Mo", "Mo", "Mo", "Mo", "Mo", "Mo", "Mo", "Mo", "Mo", "Mo", "Mo", "Mo", "Mo", "Mo", "Mo", "Mo", "Mo", "Mo", "Mo", "Mo"], "positions_A": [[-15.6, 2.727, 15.907], [-12.67, 6.367, 18.067], [-14.538, 4.89, 18.957], [-12.669, 5.799, 15.364], [-9.742, 2.731, 15.904], [-9.237, 6.98, 18.859], [-10.795, 4.899, 18.965], [-7.927, 5.019, 15.412], [-6.246, 2.714, 17.596], [-4.729, 6.058, 20.305], [-6.652, 4.894, 19.132], [-4.752, 4.633, 15.316], [-3.257, 2.716, 17.567], [-0.267, 6.962, 18.866], [-2.825, 4.895, 19.097], [-1.574, 5.017, 15.41], [-0.013, -0.005, 13.582], [-1.581, 2.182, 13.506], [-3.111, 0.003, 13.594], [-4.751, 2.191, 13.585], [-6.392, 0.004, 13.595], [-7.922, 2.182, 13.506], [-9.489, -0.005, 13.582], [-11.116, 2.15, 13.584], [-12.67, -0.038, 13.511], [-14.224, 2.151, 13.585], [-14.254, 0.0, 11.337], [0.0, 2.175, 11.337], [-1.584, 0.0, 11.337], [-3.168, 2.175, 11.337], [-4.751, 0.0, 11.337], [-6.335, 2.175, 11.337], [-7.919, 0.0, 11.337], [-9.502, 2.175, 11.337], [-11.086, 0.0, 11.337], [-12.67, 2.175, 11.337], [-12.67, 0.0, 9.091], [-14.254, 2.175, 9.091], [0.0, 0.0, 9.091], [-1.584, 2.175, 9.091], [-3.168, 0.0, 9.091], [-4.751, 2.175, 9.091], [-6.335, 0.0, 9.091], [-7.919, 2.175, 9.091], [-9.502, 0.0, 9.091], [-11.086, 2.175, 9.091], [-11.086, 0.0, 6.934], [-12.67, 2.175, 6.934], [-14.254, 0.0, 6.934], [0.0, 2.175, 6.934], [-1.584, 0.0, 6.934], [-3.168, 2.175, 6.934], [-4.751, 0.0, 6.934], [-6.335, 2.175, 6.934], [-7.919, 0.0, 6.934], [-9.502, 2.175, 6.934]]}}, {"contact_thickness": "5 planes", "contact_strains": [0.0076, -0.0214], "area_A2": 68.9, "weight": 0.5, "values": {"electron_barrier_eV": 0.692, "hole_barrier_eV": 1.446, "work_function_of_slab_underside_eV": 4.759, "vacuum_level_change_on_adding_sheet_eV": -0.418, "rigid_work_of_separation_J_per_m2": 4.369, "spacing_between_outer_planes_A": 1.819}, "largest_force_eV_per_A": 0.041, "structure_from_learned_potential": {"cell_A": [[0.0, 4.351, 0.0], [-15.837, 0.0, 0.0], [0.0, 0.0, 28.649]], "symbols": ["Sn", "Sn", "S", "S", "Sn", "Sn", "S", "S", "Sn", "Sn", "S", "S", "Sn", "Sn", "S", "S", "Mo", "Mo", "Mo", "Mo", "Mo", "Mo", "Mo", "Mo", "Mo", "Mo", "Mo", "Mo", "Mo", "Mo", "Mo", "Mo", "Mo", "Mo", "Mo", "Mo", "Mo", "Mo", "Mo", "Mo", "Mo", "Mo", "Mo", "Mo", "Mo", "Mo", "Mo", "Mo", "Mo", "Mo", "Mo", "Mo", "Mo", "Mo", "Mo", "Mo", "Mo", "Mo", "Mo", "Mo", "Mo", "Mo", "Mo", "Mo", "Mo", "Mo"], "positions_A": [[-15.522, 3.001, 18.423], [-12.662, 6.175, 20.41], [-14.654, 4.56, 20.509], [-12.669, 5.864, 17.691], [-9.806, 2.996, 18.422], [-8.854, 6.381, 21.165], [-10.661, 4.57, 20.506], [-7.995, 5.069, 17.68], [-6.393, 3.076, 19.029], [-4.737, 6.399, 21.649], [-6.717, 4.788, 21.095], [-4.751, 5.088, 17.742], [-3.096, 3.071, 19.017], [-0.632, 6.371, 21.166], [-2.766, 4.781, 21.093], [-1.505, 5.067, 17.676], [0.0, -0.033, 15.912], [-1.582, 2.179, 15.8], [-3.181, -0.115, 16.018], [-4.75, 2.17, 15.83], [-6.325, -0.114, 16.018], [-7.917, 2.18, 15.802], [-9.501, -0.031, 15.911], [-11.068, 2.207, 15.961], [-12.666, -0.02, 15.858], [-14.265, 2.206, 15.96], [-14.254, 0.0, 13.674], [0.0, 2.175, 13.674], [-1.584, 0.0, 13.674], [-3.168, 2.175, 13.674], [-4.751, 0.0, 13.674], [-6.335, 2.175, 13.674], [-7.919, 0.0, 13.674], [-9.502, 2.175, 13.674], [-11.086, 0.0, 13.674], [-12.67, 2.175, 13.674], [-12.67, 0.0, 11.42], [-14.254, 2.175, 11.42], [0.0, 0.0, 11.42], [-1.584, 2.175, 11.42], [-3.168, 0.0, 11.42], [-4.751, 2.175, 11.42], [-6.335, 0.0, 11.42], [-7.919, 2.175, 11.42], [-9.502, 0.0, 11.42], [-11.086, 2.175, 11.42], [-11.086, 0.0, 9.166], [-12.67, 2.175, 9.166], [-14.254, 0.0, 9.166], [0.0, 2.175, 9.166], [-1.584, 0.0, 9.166], [-3.168, 2.175, 9.166], [-4.751, 0.0, 9.166], [-6.335, 2.175, 9.166], [-7.919, 0.0, 9.166], [-9.502, 2.175, 9.166], [-9.502, 0.0, 7.0], [-11.086, 2.175, 7.0], [-12.67, 0.0, 7.0], [-14.254, 2.175, 7.0], [0.0, 0.0, 7.0], [-1.584, 2.175, 7.0], [-3.168, 0.0, 7.0], [-4.751, 2.175, 7.0], [-6.335, 0.0, 7.0], [-7.919, 2.175, 7.0]]}, "structure_after_dft": {"cell_A": [[0.0, 4.351, 0.0], [-15.837, 0.0, 0.0], [0.0, 0.0, 28.649]], "symbols": ["Sn", "Sn", "S", "S", "Sn", "Sn", "S", "S", "Sn", "Sn", "S", "S", "Sn", "Sn", "S", "S", "Mo", "Mo", "Mo", "Mo", "Mo", "Mo", "Mo", "Mo", "Mo", "Mo", "Mo", "Mo", "Mo", "Mo", "Mo", "Mo", "Mo", "Mo", "Mo", "Mo", "Mo", "Mo", "Mo", "Mo", "Mo", "Mo", "Mo", "Mo", "Mo", "Mo", "Mo", "Mo", "Mo", "Mo", "Mo", "Mo", "Mo", "Mo", "Mo", "Mo", "Mo", "Mo", "Mo", "Mo", "Mo", "Mo", "Mo", "Mo", "Mo", "Mo"], "positions_A": [[-15.584, 2.751, 18.169], [-12.669, 6.377, 20.316], [-14.55, 4.904, 21.214], [-12.67, 5.774, 17.628], [-9.754, 2.75, 18.17], [-9.228, 6.965, 21.126], [-10.79, 4.898, 21.21], [-7.939, 5.003, 17.662], [-6.242, 2.728, 19.792], [-4.757, 6.07, 22.522], [-6.672, 4.909, 21.324], [-4.752, 4.724, 17.613], [-3.258, 2.728, 19.799], [-0.273, 6.973, 21.123], [-2.838, 4.906, 21.339], [-1.563, 5.004, 17.663], [-0.023, -0.002, 15.83], [-1.578, 2.184, 15.772], [-3.147, 0.007, 15.864], [-4.751, 2.188, 15.834], [-6.355, 0.006, 15.865], [-7.925, 2.184, 15.771], [-9.48, -0.003, 15.831], [-11.12, 2.147, 15.847], [-12.67, -0.049, 15.762], [-14.219, 2.147, 15.847], [-14.254, 0.0, 13.6], [0.0, 2.175, 13.6], [-1.584, 0.0, 13.6], [-3.168, 2.175, 13.6], [-4.751, 0.0, 13.6], [-6.335, 2.175, 13.6], [-7.919, 0.0, 13.6], [-9.502, 2.175, 13.6], [-11.086, 0.0, 13.6], [-12.67, 2.175, 13.6], [-12.67, 0.0, 11.359], [-14.254, 2.175, 11.359], [0.0, 0.0, 11.359], [-1.584, 2.175, 11.359], [-3.168, 0.0, 11.359], [-4.751, 2.175, 11.359], [-6.335, 0.0, 11.359], [-7.919, 2.175, 11.359], [-9.502, 0.0, 11.359], [-11.086, 2.175, 11.359], [-11.086, 0.0, 9.108], [-12.67, 2.175, 9.108], [-14.254, 0.0, 9.108], [0.0, 2.175, 9.108], [-1.584, 0.0, 9.108], [-3.168, 2.175, 9.108], [-4.751, 0.0, 9.108], [-6.335, 2.175, 9.108], [-7.919, 0.0, 9.108], [-9.502, 2.175, 9.108], [-9.502, 0.0, 6.954], [-11.086, 2.175, 6.954], [-12.67, 0.0, 6.954], [-14.254, 2.175, 6.954], [0.0, 0.0, 6.954], [-1.584, 2.175, 6.954], [-3.168, 0.0, 6.954], [-4.751, 2.175, 6.954], [-6.335, 0.0, 6.954], [-7.919, 2.175, 6.954]]}}], "notes_on_the_results": {"notes": ["in the first cell, the atoms of the sheet's second plane, which is its lowest when free, lie from 2.34 to 4.03 Å over the contact's top plane, and the barriers are means over places that differ by up to 0.10 eV", "in the second cell, the atoms of the sheet's second plane, which is its lowest when free, lie from 2.35 to 3.98 Å over the contact's top plane, and the barriers are means over places that differ by up to 0.11 eV", "a bond in the sheet has changed by over 10%, so the barriers only say where the free sheet's edges would lie"]}, "run_times": ["starting structure from the learned potential PET-MAD, 2 runs (56 to 66 atoms): 58 to 68 s each on 16 vCPUs (AMD EPYC, Intel Xeon).", "r²SCAN+rVV10 relaxation in our DFT code, 2 runs (56 to 66 atoms): 1,984 to 3,967 s each on 16 vCPUs (AMD EPYC, Intel Xeon).", "r²SCAN+rVV10 single point in our DFT code, 2 runs (56 to 66 atoms): 111 to 176 s each on 16 vCPUs (AMD EPYC).", "r²SCAN+rVV10 single points on the whole and its two parts in our DFT code, 2 runs (56 to 66 atoms): 191 to 403 s each on 16 vCPUs (AMD EPYC, Intel Xeon)."]}